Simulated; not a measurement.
{"formula": "FrH2AsO4", "space_group": "Fdd2", "property": "electric field gradients and quadrupole couplings", "method": {"name": "r²SCAN", "program": "dft", "known_error": "In our tests on 74 crystals, 83 quadrupole couplings of various elements lay typically 10% from the measured ones, and within 25% four times in five, though small ones can be far off."}, "notes": ["The gradients are for atoms at rest. Vzz is the tensor's principal value of largest size. A coupling is the size of eQVzz/h, for the isotope's tabulated quadrupole moment Q (Stone, IAEA, INDC(NDS)-0833, 2021). A site's number counts its element's sites in the structure's order.", "We haven't compared a gradient at Fr with measurement, so the known error doesn't cover it.", "Our tests had no ²H. Where water or a CH₃, NH₃ or NH₄ group turns, a measured coupling is an average, and can be far smaller.", "The values leave out spin–orbit coupling.", "The remaining notes are on the crystal's structure and ground state.", "Nearly all the compounds of Fr from which the hull is built are copies of like elements' compounds, so a missing competing phase is likelier than usual.", "The gap in r²SCAN is typically 20 to 30% too narrow, by our tests."], "caution": "Some of these results are doubtful; see the notes after them.", "values": {"sites": {"Fr": {"Vzz_1e21_V_per_m2": 10.6, "asymmetry": 0.9}, "H": {"Vzz_1e21_V_per_m2": 2.07, "asymmetry": 0.13, "isotope": "2H", "quadrupole_coupling_size_MHz": 0.143, "highest_NQR_line_MHz": 0.112}, "As": {"Vzz_1e21_V_per_m2": -9.72, "asymmetry": 0.58, "Vzz_axis": "at 32° to its shortest bond (to O)", "isotope": "75As", "quadrupole_coupling_size_MHz": 73.1, "highest_NQR_line_MHz": 38.5}, "O1": {"Vzz_1e21_V_per_m2": 13.5, "asymmetry": 0.18, "isotope": "17O", "quadrupole_coupling_size_MHz": 8.35, "highest_NQR_line_MHz": 2.49}, "O2": {"Vzz_1e21_V_per_m2": 12.0, "asymmetry": 0.9, "isotope": "17O", "quadrupole_coupling_size_MHz": 7.43, "highest_NQR_line_MHz": 2.0}}}, "structure": {"cell": {"a": 11.194, "b": 11.837, "c": 8.066}, "sites": [["Fr", "8a", 0, 0, 0], ["H", "16b", 0.073, 0.2067, 0.6346], ["As", "8a", 0, 0, 0.5195], ["O", "16b", 0.0247, 0.3831, 0.1279], ["O", "16b", 0.1196, 0.0242, 0.3871]], "relaxed_in": "r²SCAN", "starting_structure": "a guess, made by putting other elements into another crystal's structure, with its cell estimated from like compounds, by learned potentials and a fit to DFT's volumes"}, "ground_state": {"method": "r²SCAN", "program": "dft", "energy_above_hull_meV_per_atom": 0, "magnetic_order": "none"}, "notes_on_the_results": {"notes": ["By Löwdin's projections, As's p orbital along the axis of Vzz holds 0.64 electrons, and the two across it 0.67 each on average. These counts move charge from anions to cations, so they compare only between sites with like neighbours, and to about 0.03 electron. In our tests an imbalance of under 0.2 electron followed the gradient poorly.", "Where the asymmetry is near 1, Vzz's sign and axis say little."]}, "run_times": {"this_property": ["r²SCAN single point with electric field gradients (16 atoms, 192 k-points): 45 s on 4 vCPUs (Intel Xeon).", "r²SCAN single point (16 atoms, 192 k-points): 1.8 min on 4 vCPUs (Intel Xeon).", "Together these used 10 vCPU-minutes."]}}